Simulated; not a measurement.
{"formula": "Li2PbGeS4", "space_group": "I-42m", "property": "the gap and the moments in a hybrid functional", "method": {"name": "a hybrid functional, starting from the crystal as relaxed in r²SCAN", "program": "dft", "settings": {"hybrid": "r2SCAN0"}, "run_in": "r²SCAN0", "as_run": ["The DFT code calculated the crystal as relaxed in r²SCAN, with no atom moved, in r²SCAN0, which has 25% exact exchange at every range, with the rest of exchange and correlation from r²SCAN."], "in_general": "Bands and any moments are made self-consistent in the hybrid from the ground state's magnetic order, with atoms held and without spin–orbit coupling. The less a crystal screens, the more exact exchange it needs. In our tests against 125 nonmagnetic solids' measured gaps, HSE06 was mostly nearer where PBE0 gave under 5 eV, which averaged 0.5 too wide. PBE0 was nearer above. Beyond 6.5 eV both fell short. The DFT code gives the levels and the moments, and our own scripts find the band edges among them.", "caveats": ["Spin–orbit coupling, which is left out, may narrow this gap. In our tests on 186 insulators with lead, pooled over methods from PBE and r²SCAN to hybrids and G₀W₀, it took 0.3 eV off the gap in the median, and up to 1.4."]}, "notes": ["The DFT code calculated the crystal as relaxed in r²SCAN, with no atom moved, in r²SCAN0, which has 25% exact exchange at every range, with the rest of exchange and correlation from r²SCAN."], "values": {"band_gap_by_r²SCAN0_in_eV": 3.96}, "structure": {"cell": {"a": 6.523, "c": 7.871}, "sites": [["Li", "4d", 0, 0.5, 0.25], ["Pb", "2a", 0, 0, 0], ["Ge", "2b", 0, 0, 0.5], ["S", "8i", 0.197, 0.197, 0.3388]], "relaxed_in": "r²SCAN", "starting_structure": "a measured one from the Crystallography Open Database"}, "notes_on_the_results": {"notes": ["Band gap (r²SCAN0): 3.96 eV, indirect, from the zone-boundary point k = (0.5, 0, 0.5) to a point near k = (0.73, 0, 0.09). The least direct gap is 4.00 eV, at a point near k = (0.69, 0, 0.17). Spin–orbit coupling, which is left out, may narrow this gap. In our tests on 186 insulators with lead, pooled over methods from PBE and r²SCAN to hybrids and G₀W₀, it took 0.3 eV off the gap in the median, and up to 1.4. r²SCAN's own gap is 2.64 eV, from the zone-boundary point k = (0.5, 0, 0.5) to a point near k = (0.29, 0.29, 0.57), and its least direct gap is 2.69 eV. Here k is in the reciprocal axes of the conventional cell."]}, "run_times": {"this_calculation": ["r²SCAN0 single point with band energies (8 atoms, 75 k-points, bands at 9 k-points): 64 s on 16 vCPUs (AMD EPYC)."]}}